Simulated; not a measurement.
{"formula": "YF3", "space_group": "Pnma", "property": "point defect", "of": {"defect": "Mg on Y's site"}, "method": {"name": "HSE06 supercell at one k-point, with the atoms relaxed from where r²SCAN left them after a search in PBEsol, and corrected for its size, with r²SCAN's changes of energy in a larger supercell of 192 atoms", "program": "VASP 6.6.1, with our DFT code for the band gap and the permittivities, and pydefect 0.10.1 for the correction", "known_error": "Only two deep acceptors' levels were checked, which were 0.06 and 0.13 eV deeper than measured; it binds localised holes less deeply than our study in r²SCAN, by up to 2 eV in the widest gaps; those tests had no larger supercell and no relaxation in the hybrid."}, "notes": ["Charges from +3 to −1 were calculated, in a supercell of 96 atoms whose images lie 10.3 Å apart. There, at one mean-value k-point, away from Γ, VASP relaxed 46 defect structures with PBEsol, and then, with r²SCAN, the best at each charge that the defect held. A relaxation stops, often at its first step in the second functional, once it is predicted to gain under 4 meV more in the first or 8 meV in the second, and that gain is counted. One that runs out of steps may have up to 50 meV left. The size correction (after Kumagai and Oba) uses a static permittivity of 9.2 to 14.1 by axis.", "Only the nearest neighbours are listed, so longer bonds may be left out.", "The remaining notes are on the crystal's structure and ground state.", "The gap of a halide in r²SCAN is typically 25 to 35% too narrow, by our tests."], "caution": "Some of these results are doubtful; see the notes after them.", "values": {"host_band_gap_eV": 10.25, "stable_charges": [0, -1], "further_charges_may_be_stable": true, "transition_levels": [{"charges": "0/-1", "above_valence_band_eV": 1.49, "below_conduction_band_eV": 8.76}], "capture_of_a_carrier": {"charge_before": 0, "captures": "electron", "zero_phonon_line_eV": 8.76, "relaxation_energy_eV": 2.98, "mean_phonon_energy_meV": 59, "huang_rhys_factor": 50.3, "classical_barrier_to_nonradiative_capture_eV": 2.81, "emission_peak_if_radiative_eV": 5.78, "emission_width_at_300_K_eV": 1.09}}, "structure": {"cell": {"a": 6.378, "b": 6.862, "c": 4.375}, "sites": [["Y", "4c", 0.1311, 0.25, 0.0621], ["F", "4c", 0.4775, 0.25, 0.912], ["F", "8d", 0.1653, 0.5632, 0.8798]], "relaxed_in": "r²SCAN", "starting_structure": "a measured one from the Crystallography Open Database"}, "ground_state": {"method": "r²SCAN", "program": "our DFT code", "energy_above_hull_meV_per_atom": 0, "magnetic_order": "none"}, "notes_on_the_results": {"notes": ["VASP then relaxed the perfect cell and five of the defect's structures in HSE06, on the same lattice. The perfect cell's atoms moved by up to 0.02 Å, which gained 0.03 eV, and the defect's structures were given the same moves beforehand. The valence-band top is the perfect cell's highest level, moved by r²SCAN's step from its k-point to the true top. The gap of 10.25 eV is HSE06's by our DFT code on r²SCAN's structure, less the 0.01 eV by which relaxing narrowed it at the cell's k-point.", "With r²SCAN, VASP also relaxed the states that are stable or nearly so in a larger supercell, of 192 atoms whose images lie 13.7 Å apart, and corrected them likewise. That changed their energies by 0.00 eV at 0 and +0.03 eV at −1. HSE06 wasn't run in that cell, and its energies at those charges are given the same changes.", "As the Fermi level rises through the gap, the defect's charge goes from 0 to −1. (0/−1) lies 1.49 eV above the valence-band top and 8.76 eV below the conduction-band bottom. No positive state was found to be stable in the gap (but no starting structure put a second hole into the first one's distortion).", "Counting from the valence-band top, the study from r²SCAN's energies, in HSE06's gap of 10.26 eV on r²SCAN's structure, has (0/−1) at 2.59 eV. That study's energy at a charge of 0 isn't plain r²SCAN's, whose self-interaction tends to spread a carrier. The trapped hole's energy is taken from its orbital, as calculated in the same structure without that carrier.", "At a charge of −1, it has 8 F at 2.10 to 2.36 Å, where Y had 9 F at 2.28 to 2.52 Å. At a charge of 0, with one unpaired electron and 95% of the atoms' spin on two F, it has 8 F at 2.01 to 2.44 Å, where Y had 9 F at 2.28 to 2.52 Å, and lies 0.4 Å off the site.", "At a charge of +1 and +3 the run of a structure that isn't among the stable ones in r²SCAN didn't finish soundly, and is left out.", "The defect's own relaxation in HSE06 gained 0.78 eV at 0 and 0.01 eV at −1. With self-interaction taken out, the study in r²SCAN traps a hole 2.59 eV from the valence-band top, at a charge of 0. Methods can differ by half an eV or more on such a carrier, even on one structure.", "At a charge of 0 the defect can capture an electron from the conduction-band bottom, which frees 8.76 eV. The atoms then move, by 4.0 amu^½ Å in mass-weighted distance, and give 2.98 eV to phonons, so the emission peaks at 5.78 eV. Of that relaxation, 0.53 eV is the correction for the cell's size, mostly for the ions' polarisation beyond it. The motion and its forces are only those within the cell. By the forces that set off that motion, the phonons' mean energy is 59 meV, and so the Huang–Rhys factor is 50. That makes the band 0.99 eV wide at half its height in the cold, and 1.09 eV at 300 K. The two states' parabolas cross 2.8 eV up, which is the classical barrier to capture without light. Any error in HSE06's gap passes into these energies. Stiff modes rule the phonons' mean energy, so the Huang–Rhys factor is a lower bound. In our one test, HSE06 put the emission of C in GaN 0.6 eV too low.", "At a charge of +1 at least one starting structure didn't settle, or rearranged the whole cell, and is left out.", "HSE06 often makes so wide a gap too narrow, by a few tenths of an eV or, in the widest, by over 2 eV, so levels may lie further from one edge or both than is given, and one just inside the true gap may be missed."]}, "run_times": {"this_property": ["Our DFT code, r²SCAN single point (16 atoms, 48 k-points): 14 s on 4 vCPUs (Intel Xeon).", "Our DFT code, HSE06 single point with band energies (16 atoms, 45 k-points, bands at 8 k-points): 62 s on 16 vCPUs (AMD EPYC).", "Our DFT code, r²SCAN single point with band energies (16 atoms, 108 k-points, bands at 4 k-points): 7 s on 4 vCPUs (AMD EPYC).", "Our DFT code, r²SCAN DFPT Γ-point phonons, permittivity and Born charges with their ground state (16 atoms, 48 k-points, further k-points of its own for the field's response): 24 s on 16 vCPUs (AMD EPYC).", "pydefect, finite-size charge corrections, 59 runs: 2 to 3 s each on 4 vCPUs, summing to 2.4 min.", "Its runs, timed or not, include those on the perfect crystal, and the semilocal search for the defect's structures."]}}